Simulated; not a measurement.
{"fragment": "SiF", "formula": "SiF", "face": "Mo₅Si₃(110)", "about": "Part of a network of reactions for the thermal atomic layer deposition of Mo5Si3 on itself. The slab was cut from the crystal at rev-vdW-DF2's lattice (a = 9.661, c = 4.905 Å), and is 6.8 Å thick, with its lowest 39% of atoms held and Si outermost. In rev-vdW-DF2 it had the lowest surface energy of 18 endings of 3 low-index faces that aren't polar, each in its smallest cell, at chemical potentials midway between those of the film's equilibria with its two neighbouring solids. In rev-vdW-DF2's tests of this slab with Cl, CO and an adatom, a finer k-mesh than the energies' moved an energy of adsorption by up to 0.01 eV (0.7%), a wider cell (where the site was the same) by 0.010 eV (0.5%), and more held layers by 0.11 eV (5.8%), where the percentages are of those energies' mean size.", "method": "Plane-wave PAW DFT. rev-vdW-DF2 made the structures and vibrations, from starts that learned potentials proposed, and r²SCAN+rVV10, optB88-vdW and RPBE are single points on those structures. optB88-vdW is close kin to rev-vdW-DF2, so their agreement shows little, and RPBE has no dispersion, so it binds large fragments too weakly. A star marks what is adsorbed. Each fragment is alone in its cell on a clean face, where a film that grows is crowded and rough. Energies are electronic, with no zero-point energy unless they say so. The slab is Mo30Si24, with its lowest 21 atoms held, in a cell of 1.01 nm² by 22.5 Å, with a dipole correction. Its k-mesh is 2×2 shifted for structures and 3×3 for energies, which are extrapolated from a Gaussian smearing of 0.2 eV. Each energy had a search for lower electronic states. rev-vdW-DF2's also tested for a magnet, and the other methods have spin only where it found one. Free molecules and solids were relaxed in rev-vdW-DF2 too, in cells and meshes of their own, and each method has one cutoff for them and the slab. Atoms count as bonded within 1.22 times the sum of their covalent radii plus 0.1 Å, and hollows of different stacking aren't told apart. Wavenumbers are with the slab held still, so by the reduced mass the stretch of a bond to one of its atoms is too low, by up to about half where that atom is much the lighter.", "search": "The learned potential PET-MAD relaxed 40 starts, which were made by docking it at random sites. It then tried 16 changes to the lowest. Another learned potential relaxed 48 more starts. DFT relaxed 3 of the proposed structures.", "known_errors": ["Against 9 binding energies of H, O and small molecules on Ru, Rh and Ir, derived from measurements, the mean absolute error was 0.33 eV (29% of the mean size) in rev-vdW-DF2, 0.49 (43%) in r²SCAN+rVV10, 0.33 (29%) in optB88-vdW and 0.29 (25%) in RPBE. In rev-vdW-DF2, all of them were too strong. RPBE's error is mostly that of NH₃ and two alkanes, which it binds too weakly or not at all. In rev-vdW-DF2, 7 differences between them of over 0.2 eV (0.61 on average) were 25% off, and 100% had the right sign. So rev-vdW-DF2 missed our pass mark (0.2 eV and 25%, with differences under 50% off and 85% right in sign). Trends between faces are barely tested. No measured case had a halogen, a precursor or a large ligand, or was on Mo or a compound.", "A random 75 early fragments were searched again, about three times as hard and from another seed. In rev-vdW-DF2 that found a state over 0.1 eV lower (3% of a mean formation energy) in 6 of them, by at most 0.8 eV. The larger ones among them had had about 50 to 65 starts on PET-MAD, where later ones have 112."], "first_starts_that_became_something_else_on_PET-MAD": {"F* + Si*": 5}, "formation_energy_eV": {"reaction": "HF(g) + SiH4(g) → SiF* + 2.5 H2(g)", "rev-vdW-DF2": -1.66, "r²SCAN+rVV10": -1.69, "optB88-vdW": -1.63, "RPBE": -1.2, "range": "0.49 eV, 32% of their mean size (0.06 eV without RPBE)", "signs": "agree"}, "in_rev-vdW-DF2": {"bonded": "Si to 2 Mo and 1 Si", "bonds_to_the_slab_Å": {"Si2–Mo(s)": [2.4, 2.4], "Si2–Si(s)": [2.71]}, "own_bonds_Å": {"F1–Si2": 1.61}, "bader_charge_e": -0.06, "bader_charges_e": {"F1": -0.86, "Si2": 0.8}, "work_function_eV": {"clean": 4.92, "with_it": 5.01}, "d_band_centre_of_the_bonded_atoms_when_clean_eV": -0.32, "largest_move_of_a_slab_atom_Å": 0.18, "wavenumbers_cm-1": "51 110 160 281 285 861", "poses_and_their_eV_above_it_on_the_structures_mesh": [["Si to 2 Mo and 1 Si", 0.0], ["Si to 1 Mo and 2 Si", 0.37], ["Si to 3 Mo and 3 Si", 0.54]], "structure_Å": "F1 0.00 0.00 2.47; Si2 0.43 -0.40 0.97; Si(s) -1.01 0.94 -0.91; Mo(s) 1.81 0.30 -0.86; Mo(s) -0.17 -1.82 -0.86"}, "run_times": ["a search for a fragment's poses with the learned potential PET-MAD (56 atoms): 138 s on 16 vCPUs (Intel Xeon).", "relaxations with a learned potential, and not DFT (56 atoms): 4 s on one shared H100.", "rev-vdW-DF2 relaxation of a slab, 4 runs (54 to 56 atoms): 20 to 55 s each on 16 vCPUs (AMD EPYC, Intel Xeon).", "rev-vdW-DF2 single point on a slab, with a search for lower electronic states, 3 runs (54 to 56 atoms): 14 to 130 s each on 16 vCPUs (AMD EPYC, Intel Xeon).", "r²SCAN+rVV10 single point on a slab, with a search for lower electronic states, 2 runs (54 to 56 atoms): 93 to 105 s each on 16 vCPUs (AMD EPYC, Intel Xeon).", "optB88-vdW single point on a slab, with a search for lower electronic states, 2 runs (54 to 56 atoms): 19 to 34 s each on 16 vCPUs (AMD EPYC, Intel Xeon).", "RPBE single point on a slab, with a search for lower electronic states, 2 runs (54 to 56 atoms): 16 to 23 s each on 16 vCPUs (AMD EPYC, Intel Xeon).", "rev-vdW-DF2 force constants of an adsorbate by finite differences in the DFT code (56 atoms): 187 s on 16 vCPUs (Intel Xeon)."]}